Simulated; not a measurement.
{"formula": "Zr6FeBi2", "space_group": "P-62m", "property": "phonon-limited electrical resistivity", "method": {"name": "An attempt at harmonic phonons and their coupling to the electrons by linear response in r²SCAN, without spin–orbit coupling", "program": "dft", "known_error": "In our tests, several metals that have been made had an imaginary phonon in PBEsol, and of the 48 that didn't, three had one in r²SCAN."}, "notes": ["The run wasn't on the structure given, but on the one to which it relaxes again in r²SCAN without moments.", "The remaining notes are on the crystal's structure and ground state.", "r²SCAN can give a metal moments that are too large, or that the real one lacks, and can choose the wrong order."], "structure": {"cell": {"a": 7.883, "c": 3.732}, "sites": [["Zr", "3f", 0.3953, 0, 0], ["Zr", "3g", 0.7645, 0, 0.5], ["Fe", "1a", 0, 0, 0], ["Bi", "2d", "1/3", "2/3", 0.5]], "relaxed_in": "r²SCAN", "starting_structure": "a calculated one from the Materials Project"}, "values": {"resistivity_300K_microohm_cm": null}, "ground_state": {"method": "r²SCAN", "program": "dft", "energy_above_hull_meV_per_atom": 0, "magnetic_order": "antiferromagnetic"}, "notes_on_the_results": {"notes": ["No value is given. The ground state has moments, which a run in PBEsol didn't keep, and this calculation is of the crystal without them.", "Its phonons are real at the calculated wavevectors but come out imaginary between them, as they do in a crystal that is nearly unstable, or on a mesh that is too coarse. One such is 3.0i meV, which may be a real instability or the interpolation's fault. There were 2 runs, in which the phonons' mesh, the k-points and the Fermi surface's mesh stood for supercells of the following widths. At 15, 29 and 88 Å, a calculated phonon was imaginary, at 1.0i meV. At 18, 37 and 110 Å, some phonons came out imaginary between the calculated wavevectors. No larger mesh was tried, by our limits on a calculation's memory and time."]}, "run_times": {"this_property": ["r²SCAN single point, 2 runs (9 atoms): 9 s (54 k-points) and 20 s (686 k-points) on 4 vCPUs (Intel Xeon 6975P-C).", "r²SCAN relaxation (9 atoms, 250 k-points, 5 steps): 21 s on 4 vCPUs (Intel Xeon 6975P-C).", "r²SCAN DFPT electron–phonon coupling with its ground state, Boltzmann resistivity and Eliashberg equations, completed despite an imaginary phonon, 2 runs (9 atoms): 10 min (128 k-points, 16-point q-mesh, 3,456-point fine k- and q-mesh) and 40 min (360 k-points, 45-point q-mesh, 9,720-point fine k- and q-mesh) on 60 vCPUs (Intel Xeon).", "Together these used 50 vCPU-hours."]}}